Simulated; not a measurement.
{"formula": "NiAlF5", "space_group": "Immm", "property": "orbital make-up of the electronic states", "method": {"name": "r²SCAN+U (U = 2.4 eV on Ni), with Löwdin's projections of the states", "program": "our DFT code", "known_error": "In our tests on eleven compounds of Cr to Ni, VASP's U, which acts on other orbitals than our DFT code's, gave the d states 1 to 9 points more of the valence edge, in one made the lowest empty state another band's, and moved the d states' centre up by up to 0.4 eV and the anion's p down by up to 0.6 in the five where those were compared, while another choice of orbitals often changes a share by 10 to 60% of itself."}, "notes": ["Our DFT code projects the states on free atoms' orbitals, made orthogonal by Löwdin's method, and our own script averages over energy, so counts and shares are approximate.", "A shell's centre is the mean energy of the middle 80% of its filled states, over all its element's atoms, and its marks are the means around their 10% and 90% points. Its count includes its share of the bonds, so a formally empty shell has one too.", "What a shell has below the lowest energy that is counted, as in the 2s bands of N, O and F, is left out, so its count can be short.", "Energies are from the valence-band top, and states are counted down to −12 eV. A shell may have gaps between its marks, so its centre is a mean and needn't be a level. Weight in a distant band can pull a mark far out, and the centre too.", "The U lowers the filled states of the shell that it acts on and raises the empty ones, so these figures depend on its size.", "The shares of the highest filled and the lowest empty state are means over any states that are degenerate with them. Those within 0.3 eV can differ, since a flatter band nearby can outweigh that state.", "The rest of the states lies in shells that aren't named, such as most elements' outer s, or in no orbital, as between the atoms. Most metals' empty p shells aren't projected on, so their neighbours' counts and shares take in part of that weight.", "The remaining notes are on the crystal's structure and ground state.", "In our tests on five chlorides and bromides, the gap in r²SCAN with a U was up to 1.5 eV too narrow. We have tested no fluoride, whose gap may be several eV too narrow.", "r²SCAN+U can choose the wrong magnetic order, or give one to a crystal that really has none."], "structure": {"cell": {"a": 3.498, "b": 6.135, "c": 7.398}, "sites": [["Ni", "2a", 0, 0, 0], ["Al", "2c", 0.5, 0.5, 0], ["F", "2d", 0.5, 0, 0.5], ["F", "4h", 0, 0.2984, 0.5], ["F", "4i", 0, 0, 0.259]], "relaxed_in": "r²SCAN+U (U = 2.4 eV on Ni)", "starting_structure": "a calculated one from the Materials Project"}, "values": {"filled_shells": {"Ni 3d": {"electrons_per_atom": 8.1, "centre_eV": -1.77, "lower_mark_eV": -4.5, "upper_mark_eV": -0.2}, "Al 3p": {"electrons_per_atom": 0.5, "centre_eV": -4.44, "lower_mark_eV": -6.2, "upper_mark_eV": -2.0}, "F 2p": {"electrons_per_atom": 5.7, "centre_eV": -2.92, "lower_mark_eV": -5.3, "upper_mark_eV": -1.0}}, "shares_within_0.3_eV_of_the_valence_band_top_percent": {"Ni 3d": 64, "F 2p": 36}, "shares_within_0.3_eV_of_the_conduction_band_bottom_percent": {"Ni 3d": 93, "F 2p": 6, "the rest": 1}, "shares_of_the_highest_filled_state_percent": {"Ni 3d": 58, "F 2p": 41}, "shares_of_the_lowest_empty_state_percent": {"Ni 3d": 93, "F 2p": 5, "the rest": 2}}, "ground_state": {"method": "r²SCAN+U", "program": "our DFT code", "energy_above_hull_meV_per_atom": 67, "magnetic_order": "antiferromagnetic"}, "run_times": {"this_property": ["Our DFT code, r²SCAN+U single point with density of states (14 atoms, 144 k-points, 1,296-point k-mesh for the density of states, spin-polarised): 26 s on 16 vCPUs (AMD EPYC)."]}}